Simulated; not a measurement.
{"formula": "MgZn4Te5", "space_group": "P3m1", "property": "Seebeck coefficient against doping and temperature", "of": {"carriers": "electrons"}, "method": {"name": "Boltzmann equation at a constant relaxation time, on r²SCAN's bands with spin–orbit coupling and without rVV10", "program": "The DFT code and BoltzTraP2 26.3.1", "known_error": "In our only tests with gaps over 1 eV in r²SCAN, on three oxides and TiCoSb, whose gaps reach 2.2 eV, it fell short of all 14 measured coefficients, typically by a third. Our checks add no k-points between the lines that a note describes, so a value can occasionally be off by several times what they show, above all where many bands cross near an edge, as in a supercell."}, "notes": ["Each mass is that of one parabolic band with as many electrons and the same conductivity or Seebeck coefficient.", "The values without an axis are for grains of all orientations side by side.", "While one sign of carrier conducts, the coefficient depends on how the relaxation time changes with energy, and not on its length. The second set of values has scattering in proportion to the density of states, which in doped crystals missed measurements by more, nearly always falling short, and sometimes had the wrong sign.", "Doping only moves the Fermi level in the static crystal's bands, which is crude at 10²¹ per cm³. Phonon drag and polarons are left out, and whether the crystal can be so doped or so heated isn't calculated.", "The remaining notes are on the crystal's structure and ground state.", "The gap in r²SCAN+rVV10 is typically 20 to 30% too narrow, by our tests.", "With spin–orbit coupling a gap in r²SCAN+rVV10 is usually too narrow, so it needn't be nearer the real one than the gap without."], "caution": "The crystal's structure or ground state is in some doubt; see the notes after the results.", "structure": {"cell": {"a": 4.33, "c": 35.871}, "sites": [["Mg", "1a", 0, 0, 0], ["Mg", "1a", 0, 0, 0.206], ["Zn", "1a", 0, 0, 0.4065], ["Zn", "1a", 0, 0, 0.6025], ["Zn", "1a", 0, 0, 0.7985], ["Zn", "1b", "1/3", "2/3", 0.1025], ["Zn", "1b", "1/3", "2/3", 0.3086], ["Zn", "1b", "1/3", "2/3", 0.5045], ["Zn", "1b", "1/3", "2/3", 0.7005], ["Zn", "1b", "1/3", "2/3", 0.8964], ["Te", "1a", 0, 0, 0.0778], ["Te", "1a", 0, 0, 0.2838], ["Te", "1a", 0, 0, 0.4801], ["Te", "1a", 0, 0, 0.6761], ["Te", "1a", 0, 0, 0.8721], ["Te", "1b", "1/3", "2/3", 0.1759], ["Te", "1b", "1/3", "2/3", 0.3821], ["Te", "1b", "1/3", "2/3", 0.5781], ["Te", "1b", "1/3", "2/3", 0.7741], ["Te", "1b", "1/3", "2/3", 0.9699]], "relaxed_in": "r²SCAN+rVV10", "starting_structure": "a calculated one from the Alexandria database"}, "values": {"net_doping_per_cm3": [1e+18, 1e+19, 1e+20, 1e+21], "seebeck_coefficient_microvolt_per_K": {"300 K": [-251, -110, -45, null], "600 K": [-374, -201, -101, null], "900 K": [-471, -287, -164, null]}, "seebeck_coefficient_with_scattering_by_density_of_states_microvolt_per_K": {"300 K": [-188, -35, -13, null], "600 K": [-281, -108, -16, null], "900 K": [-353, -168, -37, null]}, "seebeck_coefficient_by_axis_microvolt_per_K": {"a": {"300 K": [-262, -124, -43, null], "600 K": [-389, -213, -101, null], "900 K": [-483, -296, -166, null]}, "c": {"300 K": [-220, -48, null, null], "600 K": [-302, -121, null, null], "900 K": [-388, -207, null, null]}}, "conductivity_over_relaxation_time_1e18_per_ohm_m_s": {"300 K": [0.18, 1.5, 11, null], "600 K": [0.15, 1.3, 10, null], "900 K": [0.12, 1.1, 9.1, null]}, "conductivity_over_relaxation_time_by_axis_1e18_per_ohm_m_s": {"a": {"300 K": [0.2, 1.9, 15, null], "600 K": [0.18, 1.8, 14, null], "900 K": [0.16, 1.5, 13, null]}, "c": {"300 K": [0.14, 0.82, null, null], "600 K": [0.078, 0.54, null, null], "900 K": [0.045, 0.37, null, null]}}, "undoped_seebeck_coefficient_microvolt_per_K": {"900 K": -626}, "undoped_seebeck_coefficient_with_scattering_by_density_of_states_microvolt_per_K": {"900 K": -849}, "undoped_seebeck_coefficient_by_axis_microvolt_per_K": {"a": {"900 K": -605}, "c": {"900 K": -795}}, "undoped_conductivity_over_relaxation_time_1e18_per_ohm_m_s": {"900 K": 0.00015}, "undoped_conductivity_over_relaxation_time_by_axis_1e18_per_ohm_m_s": {"a": {"900 K": 0.0002}, "c": {"900 K": 5.1e-05}}, "undoped_carriers_of_each_sign_per_cm3": {"900 K": 1000000000000000.0}, "fermi_level_above_the_conduction_band_bottom_eV": {"300 K": [0.0, 0.1, 0.31, null], "600 K": [-0.08, 0.06, 0.28, null], "900 K": [-0.2, -0.01, 0.24, null]}, "conductivity_mass_in_electron_masses": {"300 K": [0.16, 0.19, 0.26, null], "600 K": [0.19, 0.21, 0.28, null], "900 K": [0.23, 0.25, 0.31, null]}, "seebeck_mass_in_electron_masses": {"300 K": [0.15, 0.19, 0.33, null], "600 K": [0.2, 0.22, 0.39, null], "900 K": [0.28, 0.31, 0.5, null]}, "highest_power_factor_over_relaxation_time_1e10_W_per_m_K2_s": {"300 K": 5.9, "600 K": 29, "900 K": 66}, "doping_at_that_power_factor_per_cm3": {"300 K": 5e+20, "600 K": 6e+20, "900 K": 7e+20}, "seebeck_coefficient_at_that_power_factor_microvolt_per_K": {"300 K": -42, "600 K": -89, "900 K": -123}, "with_a_coefficient_of_at_least_100_microvolt_per_K": {"highest_power_factor_over_relaxation_time_1e10_W_per_m_K2_s": {"300 K": 1.9, "600 K": 11}, "doping_at_that_power_factor_per_cm3": {"300 K": 1e+19, "600 K": 1e+20}, "seebeck_coefficient_at_that_power_factor_microvolt_per_K": {"300 K": -100, "600 K": -100}}, "gap_of_these_bands_eV": 1.59}, "ground_state": {"method": "r²SCAN+rVV10", "program": "dft", "energy_above_hull_meV_per_atom": 17, "magnetic_order": "none"}, "notes_on_the_results": {"notes": ["The bands have a gap of 1.59 eV, against a gap of 1.86 eV without spin–orbit coupling.", "The sums count the calculated bands' states within 1.2 eV of the band edges, with BoltzTraP2's limit on the Fermi function's argument (fd._FD_XMAX) set to 60. For the second set, our script finds the mean squared velocity at each energy in bins of 0.005 meV, on up to eight randomly shifted k-meshes.", "BoltzTraP2 interpolated the bands from 268 k-points that symmetry leaves distinct, and misses further points near the edges by about 1 meV. The crystal's lattice planes lie up to 35.9 Å apart, so each k-point near a band edge was put on a line of 16 across the zone, at right angles to those planes. As a check, the sums were repeated with lines of half as many, and with a Fourier series that is smoother from one line to the next, each time with other random shifts. That changes the given tables of Seebeck coefficients and conductivities by 5% or less, with a coefficient's size taken as at least 86 μV/K and at most 500. Any that it changes by over 5%, or doesn't give, is null, as is an axis's coefficient wherever its conductivity is. So is any mass or power factor that rests on one, or itself changes by over 10%, or whose best doping isn't settled.", "The undoped values hang on the gap, and the coefficient above all on the assumption that electrons and holes have the same relaxation time. At 900 K they hold only for a perfect crystal, since a real one's defects can outnumber so few carriers. At 300 and 600 K so few carriers cross the gap that they aren't given.", "A Seebeck coefficient is also null where the Fermi level would lie over 0.5 eV beyond the gap, which wasn't calculated.", "The highest power factor is sought among the dopings of 10¹⁷ to 10²¹ per cm³ that give the coefficient the carriers' own sign, and leave the Fermi level within 0.5 eV of the gap. At 300, 600 and 900 K it is still rising at one of those limits. At 300 and 600 K its coefficient is under 100 μV/K in size, so the carriers' own conduction of heat would leave a poor thermoelectric.", "The remaining notes are on the crystal's structure and ground state.", "The ground state's band edges weren't searched for again with spin–orbit coupling, so its gap with that may be too wide."]}, "run_times": {"this_property": ["r²SCAN single point (20 atoms, 27 k-points): 21 s on 4 vCPUs (AMD EPYC).", "r²SCAN single point (20 atoms, 144 k-points): 19 s on 16 vCPUs (AMD EPYC).", "r²SCAN single point with band energies (20 atoms, 27 k-points, bands at 26 k-points): 19 s on 16 vCPUs (AMD EPYC).", "r²SCAN single point with band energies (20 atoms, 27 k-points, bands at 6 k-points): 29 s on 4 vCPUs (AMD EPYC).", "r²SCAN+SOC single point with band energies, 3 runs (20 atoms, 27 k-points): from 40 s (bands at 13 k-points) to 90 s (bands at 40 k-points) on 16 vCPUs (AMD EPYC), summing to 3.0 min.", "r²SCAN+SOC single point with band energies, 2 runs (20 atoms, 27 k-points, bands at 117 k-points): 3.4 to 6.2 min each on 16 vCPUs (Intel Xeon).", "BoltzTraP2, band interpolation and Boltzmann transport, 3 runs (20 atoms, 52 bands): from 50 s (140 irreducible k-points) to 4.7 min (268 irreducible k-points) on 4 vCPUs (AMD EPYC), summing to 8.5 min.", "Together these used 4.2 vCPU-hours."]}}